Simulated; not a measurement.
{"formula": "Ca6N2Se3", "space_group": "R-3c", "property": "band gap under pressure", "method": {"name": "r²SCAN, from cells of slightly less and more volume with the shape and atoms relaxed, at 0 K", "program": "dft", "known_error": "In our tests of r²SCAN on nine mostly stiff crystals without moments, the gap's dE/d ln V was on average 1.0 eV from the measured one and its dE/dP 7 meV per GPa, though a soft crystal's error per GPa can be many times that."}, "notes": ["The remaining notes are on the crystal's structure and ground state.", "The gap in r²SCAN is typically 20 to 30% too narrow, by our tests."], "values": {"gap_slope_with_pressure_meV_per_GPa": 53.4, "gap_slope_with_log_volume_eV": -3.01, "least_direct_gap_slope_with_log_volume_eV": -3.01, "hydrostatic_bulk_modulus_GPa": 56.4}, "structure": {"cell": {"a": 11.372, "c": 12.855}, "sites": [["Ca", "36f", 0.0219, 0.1667, 0.3822], ["N", "6a", 0, 0, 0.25], ["N", "6b", 0, 0, 0], ["Se", "18e", 0.3741, 0, 0.25]], "relaxed_in": "r²SCAN", "starting_structure": "a guess, made by putting other elements into another crystal's structure, and relaxing or resizing it with learned potentials"}, "ground_state": {"method": "r²SCAN", "program": "dft", "energy_above_hull_meV_per_atom": 0, "band_gap_eV": 2.28, "magnetic_order": "none"}, "notes_on_the_results": {"notes": ["With 2% less and more volume (steps of 0.02 in ln V), and the shape and atoms relaxed, the pressure changes by +1.17 and −1.08 GPa, which is a bulk modulus of 56.4 GPa. Each 1% of volume changes a by 0.36% and c by 0.28%.", "The r²SCAN gap changes by +60 meV when squeezed and by −60 meV when stretched, so dE/d ln V is −3.01 eV and dE/dP is 53.4 meV per GPa.", "The gap stays direct, so the least direct gap has nearly the same slope."]}, "run_times": {"this_property": ["r²SCAN relaxation in a fixed cell, 5 runs (22 atoms, 108 k-points): from 12 s (1 step) to 23 s (4 steps) on 16 vCPUs (AMD EPYC), summing to 83 s.", "r²SCAN single point with band energies, 3 runs (22 atoms, 3×3×3 k-mesh, bands at 24 k-points): 9 to 11 s each on 16 vCPUs (AMD EPYC), summing to 31 s.", "Together these used 30 vCPU-minutes."]}}